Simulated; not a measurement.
{"formula": "ZrCl2", "space_group": "R3m", "property": "orbital make-up of the electronic states", "method": {"name": "r²SCAN+rVV10, with Löwdin's projections of the states", "program": "our DFT code", "known_error": "In our tests on 61 crystals, our DFT code and VASP agreed within 0.05 eV on a centre and 1 point on a share nine times in ten, but another choice of orbitals often changes a share by 10 to 60% of itself, and typically moves a centre by 0.1 eV, or by 0.3 for an early metal's d and 0.7 for a metal's p."}, "notes": ["Our DFT code projects the states on free atoms' orbitals, made orthogonal by Löwdin's method, and our own script averages over energy, so counts and shares are approximate.", "A shell's centre is the mean energy of the middle 80% of its filled states, over all its element's atoms, and its marks are the means around their 10% and 90% points. Its count includes its share of the bonds, so a formally empty shell has one too.", "Energies are from the valence-band top, and states are counted down to −17 eV. A shell may have gaps between its marks, so its centre is a mean and needn't be a level. Weight in a distant band can pull a mark far out, and the centre too.", "The shares of the highest filled and the lowest empty state are means over any states that are degenerate with them. Those within 0.3 eV can differ, since a flatter band nearby can outweigh that state.", "The rest of the states lies in shells that aren't named, such as most elements' outer s, or in no orbital, as between the atoms. Most metals' empty p shells aren't projected on, so their neighbours' counts and shares take in part of that weight."], "caution": "The crystal's structure or ground state is in some doubt; see the notes after the results.", "values": {"filled_shells": {"Zr 4d": {"electrons_per_atom": 2.8, "centre_eV": -2.76, "lower_mark_eV": -6.9, "upper_mark_eV": -0.5}, "Cl 3p": {"electrons_per_atom": 5.3, "centre_eV": -5.83, "lower_mark_eV": -7.1, "upper_mark_eV": -4.8}}, "shares_within_0.3_eV_of_the_valence_band_top_percent": {"Zr 4d": 88, "Cl 3p": 6, "the rest": 6}, "shares_within_0.3_eV_of_the_conduction_band_bottom_percent": {"Zr 4d": 75, "Cl 3p": 18, "the rest": 7}, "shares_of_the_highest_filled_state_percent": {"Zr 4d": 89, "Cl 3p": 5, "the rest": 5}, "shares_of_the_lowest_empty_state_percent": {"Zr 4d": 73, "Cl 3p": 18, "the rest": 9}}, "structure": {"cell": {"a": 3.389, "c": 19.378}, "sites": [["Zr", "3a", 0, 0, 0], ["Cl", "3a", 0, 0, 0.245], ["Cl", "3a", 0, 0, 0.4217]], "relaxed_in": "r²SCAN+rVV10", "starting_structure": "a measured one from the Crystallography Open Database"}, "ground_state": {"method": "r²SCAN+rVV10", "program": "our DFT code", "energy_above_hull_meV_per_atom": 0, "magnetic_order": "none"}, "notes_on_the_results": {"notes": ["The remaining notes are on the crystal's structure and ground state.", "Learned potentials relaxed some other structures of this formula and put them higher, and DFT didn't calculate them, so one may still be lower.", "At its size, the gap in r²SCAN+rVV10 is typically 20 to 40% too narrow, by our tests, and can be under half the real one."]}, "run_times": {"this_property": ["Our DFT code, r²SCAN+rVV10 single point with density of states (3 atoms, 9×9×9 k-mesh, 19×19×19 k-mesh for the density of states): 8 s on 16 vCPUs (AMD EPYC)."]}}